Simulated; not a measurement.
{"formula": "TiSnBi", "space_group": "Fddd", "property": "orbital make-up of the electronic states", "method": {"name": "r²SCAN, with Löwdin's projections of the states", "program": "our DFT code", "known_error": "In our tests on 61 crystals, our DFT code and VASP agreed within 0.05 eV on a centre and 1 point on a share nine times in ten, but another choice of orbitals often changes a share by 10 to 60% of itself, and typically moves a centre by 0.1 eV, or by 0.3 for an early metal's d and 0.7 for a metal's p."}, "notes": ["Our DFT code projects the states on free atoms' orbitals, made orthogonal by Löwdin's method, and our own script averages over energy, so counts and shares are approximate.", "A shell's centre is the mean energy of the middle 80% of its filled states, over all its element's atoms, and its marks are the means around their 10% and 90% points. Its count includes its share of the bonds, so a formally empty shell has one too.", "Energies are from the Fermi level, and states are counted down to −17 eV. A shell may have gaps between its marks, so its centre is a mean and needn't be a level. Weight in a distant band can pull a mark far out, and the centre too.", "Densities of states are of both spins, and are converged to about 5%, except beside narrow peaks and in dips. Those at the Fermi level are averaged over about 0.1 eV, so beside a steep edge they take in its tail.", "The rest of the states lies in shells that aren't named, such as most elements' outer s, or in no orbital, as between the atoms. Most metals' empty p shells aren't projected on, so their neighbours' counts and shares take in part of that weight.", "These states are calculated without spin–orbit coupling, which would split Bi 6p and Sn 5p."], "values": {"filled_shells": {"Ti 3d": {"electrons_per_atom": 3.0, "centre_eV": -1.42, "lower_mark_eV": -4.5, "upper_mark_eV": -0.3}, "Sn 5s": {"electrons_per_atom": 1.6, "centre_eV": -7.07, "lower_mark_eV": -8.7, "upper_mark_eV": -2.9}, "Sn 5p": {"electrons_per_atom": 2.7, "centre_eV": -2.63, "lower_mark_eV": -7.0, "upper_mark_eV": -0.6}, "Bi 6s": {"electrons_per_atom": 1.8, "centre_eV": -11.22, "lower_mark_eV": -12.7, "upper_mark_eV": -6.5}, "Bi 6p": {"electrons_per_atom": 3.2, "centre_eV": -3.12, "lower_mark_eV": -6.6, "upper_mark_eV": -0.9}}, "states_at_the_fermi_level_per_eV_per_atom": 0.55, "mean_states_per_eV_per_atom_in_ranges_from_the_fermi_level": {"−1.5 to 0 eV": 0.78, "−0.3 to 0 eV": 0.6, "0 to 0.3 eV": 0.55, "0 to 1.5 eV": 0.73}, "shares_at_the_fermi_level_percent": {"Ti 3d": 53, "Sn 5p": 22, "Bi 6p": 19, "Sn 5s": 1, "Bi 6s": 1, "the rest": 3}, "states_at_the_fermi_level_per_eV_per_atom_of_its_element": {"Ti 3d": 0.87, "Sn 5s": 0.023, "Sn 5p": 0.36, "Bi 6s": 0.019, "Bi 6p": 0.31}}, "structure": {"origin_choice": 2, "cell": {"a": 5.724, "b": 9.948, "c": 19.56}, "sites": [["Ti", "16g", 0.125, 0.125, 0.2518], ["Sn", "16g", 0.125, 0.125, 0.5408], ["Bi", "16f", 0.125, 0.2934, 0.125]], "relaxed_in": "r²SCAN", "starting_structure": "a calculated one from the Alexandria database"}, "ground_state": {"method": "r²SCAN", "program": "our DFT code", "energy_above_hull_meV_per_atom": 81, "magnetic_order": "none"}, "notes_on_the_results": {"notes": ["Within 1.5 eV of the Fermi level the density of states, per eV and atom and averaged over about 0.1 eV, is highest (1.24) at the upper end of that range. Within 1.5 eV of the Fermi level it is lowest (0.48) at +0.50 eV.", "The remaining notes are on the crystal's structure and ground state.", "Another structure of this formula, one built by analogy in space group Fddd too but with its atoms arranged differently, lies 38 meV per atom below the crystal."]}, "run_times": {"this_property": ["Our DFT code, r²SCAN single point with density of states (12 atoms, 8×8×8 k-mesh, 14×14×14 k-mesh for the density of states): 1.8 min on 16 vCPUs (Intel Xeon)."]}}